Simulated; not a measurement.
{"formula": "Ca10(CO3)(PO4)6", "space_group": "P1", "property": "effective masses", "method": {"name": "r²SCAN without spin–orbit coupling or phonons, as the bare bands' conductivity masses, averaged over each edge's carriers at 300 K", "program": "The DFT code and BoltzTraP2 26.3.1", "known_error": "We have no test on bands as narrow as its holes', whose masses depend strongly on the functional, and whose real carriers often hop as small polarons, while in our tests the electrons' masses of 12 semiconductors were 8% off HSE06's."}, "notes": ["A carrier's mass is the harmonic mean over directions.", "The distance to the next band is the least at one k-point, among the states within 0.1 eV of the edge.", "A density-of-states mass gives the effective density of states at 300 K, and can lie under the conductivity mass where a band isn't parabolic.", "Values are capped at 50 mₑ. A heavier mass is only rough, and the interpolation's noise can make it far too light.", "Coordinates of k are in the reciprocal axes of the conventional cell.", "The remaining notes are on the crystal's structure and ground state.", "The gap in r²SCAN is typically 20 to 30% too narrow, by our tests."], "caution": "Some of these results are doubtful; see the notes after them.", "structure": {"cell": {"a": 6.854, "b": 9.375, "c": 9.631, "alpha": 61.23, "beta": 89.21, "gamma": 88.99}, "sites": [["Ca", "1a", 0, 0, 0], ["Ca", "1a", 0.0024, 0.7026, 0.5432], ["Ca", "1a", 0.0038, 0.4707, 0.2615], ["Ca", "1a", 0.2529, 0.0545, 0.6037], ["Ca", "1a", 0.2696, 0.393, 0.9205], ["Ca", "1a", 0.5121, 0.9667, 0.2779], ["Ca", "1a", 0.5136, 0.4456, 0.5399], ["Ca", "1a", 0.5204, 0.7418, 0.0041], ["Ca", "1a", 0.7461, 0.0631, 0.5784], ["Ca", "1a", 0.7724, 0.3968, 0.9435], ["C", "1a", 0.2687, 0.7244, 0.2621], ["P", "1a", 0.008, 0.0829, 0.2965], ["P", "1a", 0.0051, 0.3143, 0.639], ["P", "1a", 0.0192, 0.7489, 0.8642], ["P", "1a", 0.507, 0.1254, 0.8873], ["P", "1a", 0.5057, 0.3582, 0.2286], ["P", "1a", 0.511, 0.6925, 0.667], ["O", "1a", 0.0016, 0.1947, 0.1154], ["O", "1a", 0.0017, 0.3904, 0.7496], ["O", "1a", 0.025, 0.5626, 0.9298], ["O", "1a", 0.1116, 0.6596, 0.3394], ["O", "1a", 0.1896, 0.9716, 0.3502], ["O", "1a", 0.2053, 0.3321, 0.5589], ["O", "1a", 0.222, 0.8175, 0.8556], ["O", "1a", 0.26, 0.8265, 0.1165], ["O", "1a", 0.2981, 0.1345, 0.9403], ["O", "1a", 0.3196, 0.6164, 0.6518], ["O", "1a", 0.3262, 0.4722, 0.175], ["O", "1a", 0.4396, 0.6904, 0.326], ["O", "1a", 0.4984, 0.88, 0.5841], ["O", "1a", 0.5068, 0.2432, 0.4087], ["O", "1a", 0.516, 0.0612, 0.7663], ["O", "1a", 0.5083, 0.2583, 0.1382], ["O", "1a", 0.5501, 0.6158, 0.8473], ["O", "1a", 0.5785, 0.303, 0.8103], ["O", "1a", 0.6393, 0.014, 0.0287], ["O", "1a", 0.6759, 0.6399, 0.5913], ["O", "1a", 0.6887, 0.4666, 0.1744], ["O", "1a", 0.8287, 0.9712, 0.353], ["O", "1a", 0.8455, 0.3912, 0.5108], ["O", "1a", 0.8789, 0.7826, 0.9723], ["O", "1a", 0.9461, 0.8354, 0.6903], ["O", "1a", 0.9663, 0.1285, 0.7304], ["O", "1a", 1.0062, 0.1842, 0.3849]], "relaxed_in": "r²SCAN", "starting_structure": "a calculated one from the Materials Project"}, "values": {"electron_mass_mₑ": 0.66, "electron_masses_by_direction_mₑ": {"at 12° from a": 0.62, "at 3° from [01−1]": 0.65, "at 10° from [1−1−1]": 0.71}, "electron_density_of_states_mass_mₑ": 0.64, "effective_density_of_conduction_states_at_300_K_per_cm3": 1.3e+19, "conduction_bottom_at": "Γ", "distance_to_the_next_conduction_band_eV": 0.37, "hole_mass_mₑ": "over 50", "hole_masses_by_direction_mₑ": {"at 3° from [01−1]": 50, "along a": "over 50", "at 4° from [011]": "over 50"}, "hole_density_of_states_mass_mₑ": 19, "effective_density_of_valence_states_at_300_K_per_cm3": 2.1e+21, "valence_top_at": "zone-boundary point k = (0, 0, 0.5)", "distance_to_the_next_valence_band_eV": 0.16}, "ground_state": {"method": "r²SCAN", "program": "dft", "energy_above_hull_meV_per_atom": 0, "magnetic_order": "none"}, "notes_on_the_results": {"notes": ["Holes, whose edge lies at the zone-boundary point k = (0, 0, 0.5): 49.6 mₑ at 3° from [01−1], 150 along a and 310 at 4° from [011], with a harmonic mean of 99. Their density-of-states mass, with all bands and valleys, is 18.9 mₑ. At the edge's own wavevector, the next band lies 0.24 eV lower. Among the states within 0.1 eV of the edge, that vertical distance falls to about 0.16 eV.", "HSE06 puts the valence top at zone-boundary point k = (0.5, 0, 0.5), so the holes' masses may differ from these."]}, "run_times": {"this_property": ["r²SCAN single point with band energies, 6 runs (44 atoms, 24 k-points): from 19 s (bands at 1 k-point) to 3.8 min (bands at 320 k-points) on 16 vCPUs (AMD EPYC), summing to 13 min.", "BoltzTraP2, band interpolation and Boltzmann transport (44 atoms, 8 bands, 331 irreducible k-points): 5 s on 4 vCPUs (AMD EPYC).", "Together these used 3.4 vCPU-hours."]}}